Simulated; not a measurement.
{"formula": "KRaTaS4", "space_group": "P2_1/m", "property": "spin–orbit splittings at the band edges", "method": {"name": "r²SCAN with spin–orbit coupling", "program": "dft", "known_error": "In our tests on 11 semiconductors with no atom heavier than tellurium, r²SCAN's split-off energies were typically 5% under the measured ones (in Carrier and Wei, arXiv:cond-mat/0403409), while its gaps are usually too narrow, and its spin splittings have had only one test against measurement (Sakano et al., arXiv:1205.3005)."}, "notes": ["The bands, and so the gap, were made self-consistent with spin–orbit coupling, with no atom moved.", "The crystal has an inversion, which with time reversal keeps every level twofold, so no band's spins are split.", "Coordinates of k are in the reciprocal axes of the conventional cell.", "The remaining notes are on the crystal's structure and ground state.", "Nearly all the compounds of Ra from which the hull is built are copies of like elements' compounds, so a missing competing phase is likelier than usual.", "The gap in r²SCAN+rVV10 is typically 20 to 30% too narrow, by our tests."], "structure": {"cell": {"a": 7.222, "b": 6.942, "c": 8.923, "beta": 107.71}, "sites": [["K", "2e", 0.203, 0.25, 0.4267], ["Ra", "2e", 0.2755, 0.25, 0.952], ["Ta", "2e", 0.7008, 0.25, 0.7821], ["S", "2e", 0.8633, 0.25, 0.0462], ["S", "2e", 0.9086, 0.25, 0.636], ["S", "4f", 0.5007, 0.0072, 0.2692]], "relaxed_in": "r²SCAN+rVV10", "starting_structure": "a guess, made by putting other elements into another crystal's structure, with its cell estimated from like compounds, by learned potentials and a fit to DFT's volumes"}, "values": {"r²SCAN_gap_without_the_coupling_eV": 2.94, "r²SCAN_gap_with_the_coupling_eV": 2.94, "valence_top_at": "near k = (0.32, 0, 0.16)", "conduction_bottom_at": "Γ", "valence_spin_splitting_meV": 0, "valence_spin_splitting_coefficient_α_eV_Å": 0, "conduction_spin_splitting_meV": 0, "conduction_spin_splitting_coefficient_α_eV_Å": 0}, "ground_state": {"method": "r²SCAN+rVV10", "program": "dft", "energy_above_hull_meV_per_atom": 19, "magnetic_order": "none"}, "notes_on_the_results": {"notes": ["Without the coupling, neither edge is a threefold level that lies clear of the other bands, so no split-off energy is given."]}, "run_times": {"this_property": ["r²SCAN single point (14 atoms, 24 k-points): 21 s on 4 vCPUs (Intel Xeon).", "r²SCAN single point (14 atoms, 96 k-points): 15 s on 16 vCPUs (Intel Xeon).", "r²SCAN single point with band energies (14 atoms, 24 k-points, bands at 74 k-points): 17 s on 16 vCPUs (Intel Xeon).", "r²SCAN single point with band energies (14 atoms, 24 k-points, bands at 25 k-points): 36 s on 4 vCPUs (Intel Xeon).", "r²SCAN+SOC single point with band energies (14 atoms, 24 k-points, with a search for the band edges over many further k-points): 8.8 min on 16 vCPUs (Intel Xeon).", "Together these used 2.6 vCPU-hours."]}}